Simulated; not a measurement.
{"formula": "Mn3Ni4Sn", "space_group": "R-3m", "property": "altermagnetism and spin splitting", "method": {"name": "r²SCAN", "program": "dft", "known_error": "Its classing of a given order agreed with a second analysis for all 137 antiferromagnets in our tests, so it is as sure as the calculated order and structure."}, "notes": ["These values belong to the calculated collinear order, which may well not be the real one, and another order would have others.", "The values leave out spin–orbit coupling.", "The remaining notes are on the crystal's structure and ground state.", "r²SCAN can give a metal moments that are too large, or that the real one lacks, and can choose the wrong order.", "r²SCAN's large moments on Mn made several metals' volumes over 5% too large in our tests."], "caution": "The crystal's structure or ground state is in some doubt; see the notes after the results.", "values": {"is_altermagnet": false, "largest_spin_moment_within_a_sphere_μB": 3.76}, "structure": {"cell": {"a": 4.162, "c": 20.936}, "sites": [["Mn", "3a", 0, 0, 0], ["Mn", "6c", 0, 0, 0.2516], ["Ni", "6c", 0, 0, 0.1173], ["Ni", "6c", 0, 0, 0.3721], ["Sn", "3b", 0, 0, 0.5]], "relaxed_in": "r²SCAN", "starting_structure": "a calculated one from the Materials Project"}, "ground_state": {"method": "r²SCAN", "program": "dft", "energy_above_hull_meV_per_atom": 28, "magnetic_order": "antiferromagnetic", "kind_of_order_is_decided_in_this_method": false}, "notes_on_the_results": {"notes": ["In the calculated order, spins are parallel out to 2.57 Å, and opposed in all of the Mn2–Ni1 pairs at 2.81 Å and in none of the Ni2–Ni2 pairs at 2.90 Å. An element's sites are numbered as they come in the structure. The real crystal's pattern can be another.", "It isn't an altermagnet, since a translation takes one spin's atoms to the other's, which makes the two spins' bands the same at every k-point. None of the orders that were searched is one.", "The remaining notes are on the crystal's structure and ground state.", "The magnetic order is undecided, since the lowest states are too close to rank with confidence."]}}